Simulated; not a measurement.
{"formula": "Sr8AuBi5", "space_group": "I-4", "property": "Mössbauer parameters", "of": {"nucleus": "197Au"}, "method": {"name": "r²SCAN+rVV10", "program": "dft", "known_error": "Those of linear gold(I) were 11 to 38% too small, and those of square-planar gold(III) up to 1.9 mm/s off, most of all where the measured one is near zero."}, "notes": ["Spin–orbit coupling is left out, which can move the gradients at and beside Au and Bi. In our tests it moved some heavy elements' by next to nothing, and Bi's in Bi₂Se₃ by over half.", "The line was fitted to shifts from −1.47 to +2.45 mm/s, so one outside that range may be further off.", "The remaining notes are on the crystal's structure and ground state.", "The ground state's two gaps alone don't show whether spin–orbit coupling has inverted the bands.", "Without spin–orbit coupling, the gap in r²SCAN+rVV10 of a compound of Pb, Bi or Po can be far wider than the real one, as it is in PbTe and Bi₂Te₃.", "With spin–orbit coupling a gap in r²SCAN+rVV10 is usually too narrow, unless the bands are inverted, so it needn't be nearer the real one than the gap without."], "values": {"sites": {"Au": {"isomer_shift_mm_per_s": null, "quadrupole_splitting_mm_per_s": -0.41, "Vzz_1e21_V_per_m2": -3.82, "asymmetry": 0, "Vzz_axis": "along c"}}}, "structure": {"cell": {"a": 10.045, "c": 10.064}, "sites": [["Sr", "8g", 0.0707, 0.3257, 0.9515], ["Sr", "8g", 0.0759, 0.1817, 0.3135], ["Au", "2a", 0, 0, 0], ["Bi", "2c", 0, 0.5, 0.25], ["Bi", "8g", 0.1305, 0.2505, 0.6323]], "relaxed_in": "r²SCAN+rVV10", "starting_structure": "a calculated one from the Alexandria database"}, "ground_state": {"method": "r²SCAN+rVV10", "program": "dft", "energy_above_hull_meV_per_atom": 26, "magnetic_order": "none"}, "notes_on_the_results": {"notes": ["The parameters are for atoms at rest. Velocities are for the γ ray of 77.3 keV. The splitting has the sign of eQVzz, for the ground level's tabulated quadrupole moment Q of +547 mb (Stone, IAEA, INDC(NDS)-0833, 2021).", "At Au the isomer shift comes out as +7.47 mm/s.", "By Löwdin's projections in the DFT code, Au's d orbitals hold 9.80 electrons, and dxy + dx²−y² − (dxz + dyz)/2 − dz² is −0.01, with z along the axis of Vzz. These counts move charge from anions to cations, so they compare only between sites with like neighbours, and to about 0.03 electron. A positive imbalance makes Vzz more positive, but uneven p orbitals, which aren't counted, often outweigh it.", "The isomer shift is against a source in Pt, from the density at the nucleus by a straight line that is fitted to the measured shifts of 12 sites. It misses those by nearly a fifth of their range, so the shift isn't given as a value."]}, "run_times": {"this_property": ["r²SCAN+rVV10 single point with electric field gradients (14 atoms, 72 k-points): 19 s on 4 vCPUs (Intel Xeon).", "r²SCAN+rVV10 single point (14 atoms, 72 k-points): 46 s on 4 vCPUs (AMD EPYC).", "Together these used 4.3 vCPU-minutes."]}}